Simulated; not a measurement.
{"formula": "Mg2Au8Sb", "space_group": "C2/m", "property": "Bader charges", "method": {"name": "r²SCAN, with Bader's analysis of the density", "program": "our DFT code", "known_error": "In our tests on over 100 crystals, our DFT code's and VASP's mean charges of an element differed by 0.01 e in the median, and by about 0.3 e at most, in perchlorates, where our DFT code's match a calculation with all the electrons."}, "notes": ["Sites are numbered by element in the order of the structure's list, and are given only where an element's atoms differ by 0.05 e or more.", "A Bader charge is not an oxidation state: in a salt it's usually smaller, and in an alloy it also counts how the atoms share the space.", "Our own script averages the atoms' charges, and gives any maximum of the density on a bond between two like atoms of a non-metal or metalloid to those atoms.", "Electrons between the atoms, as in an electride, count as an atom's unless the density has a maximum there.", "The values leave out spin–orbit coupling."], "structure": {"cell": {"a": 15.108, "b": 4.078, "c": 6.677, "beta": 103.51}, "sites": [["Mg", "4i", 0.2792, 0, 0.3432], ["Au", "4i", 0.1014, 0, 0.4669], ["Au", "4i", 0.1806, 0, 0.9162], ["Au", "4i", 0.3476, 0, 0.7805], ["Au", "4i", 0.4571, 0, 0.2812], ["Sb", "2a", 0, 0, 0]], "relaxed_in": "r²SCAN", "starting_structure": "a calculated one from the Alexandria database"}, "values": {"mean_charges_e": {"Mg": 1.64, "Au": -0.48, "Sb": 0.57}, "charges_of_unlike_sites_e": {"Au1": -0.52, "Au2": -0.47, "Au3": -0.63, "Au4": -0.31}, "mean_basin_volumes_Å3": {"Mg": 5.5, "Au": 21.2, "Sb": 19.8}}, "ground_state": {"method": "r²SCAN", "program": "our DFT code", "energy_above_hull_meV_per_atom": 76, "magnetic_order": "none"}, "run_times": {"this_property": ["Our DFT code, r²SCAN single point with Bader charges (11 atoms, 450 k-points): 14 s on 16 vCPUs (AMD EPYC)."]}}